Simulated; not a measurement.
{"formula": "Sr3Cr2TiO9", "space_group": "C2", "property": "electronic permittivity and Born charges", "method": {"name": "HSE06 perturbation theory, with the ions held, on the structure from r²SCAN+U (U = 1 eV on Cr and 1.4 eV on Ti), in its magnetic order", "program": "dft", "known_error": "In our tests of HSE06 on 15 magnetic insulators, beside four in which it gave no value or didn't finish, the electronic permittivity was typically 6% from the measured one, and no crystal's mean error was much over 10%, except in two compounds of Eu, whose values were 20 and 51% too high."}, "notes": ["The indices and the reflectance, at normal incidence, hold well below the gap and above the vibrations, and the polarisability is by Clausius and Mossotti's relation. A single permittivity is a mean over directions, and the single index and the reflectance follow from the mean electronic permittivity. The principal indices are listed lowest first, and the birefringence is their spread.", "Tensors have x along a and y in the plane of a and b, and a Born tensor is that of the atom at its site's listed position, with a row for each direction of the field. An element's sites are numbered in the structure's order.", "The structure's stability wasn't tested in HSE06.", "The remaining notes are on the crystal's structure and ground state.", "The crystal's structure is within 0.1 Å of space group C2/m.", "r²SCAN+U can choose the wrong magnetic order, or give one to a crystal that really has none.", "With a U, an order of the d orbitals can distort a crystal far more than it really does."], "caution": "Some of these results are doubtful; see the notes after them.", "values": {"electronic_permittivity": 6.02, "refractive_index": 2.45, "principal_refractive_indices": [2.393, 2.402, 2.564], "birefringence": 0.171, "reflectance_below_the_gap": 0.177, "electronic_polarisability_Å3_per_formula_unit": 25.6, "electronic_permittivity_tensor": [[6.29, 0, 0.39], [0, 5.73, 0], [0.39, 0, 6.05]], "born_charges_e": [{"site": "Sr1", "mean": 2.52, "tensor": [[2.62, 0, -0.1], [0, 2.56, 0], [0.05, 0, 2.4]]}, {"site": "Sr2", "mean": 2.55, "tensor": [[2.51, 0.06, 0.05], [0.05, 2.52, 0.21], [-0.02, -0.12, 2.61]]}, {"site": "Cr", "mean": 6.56, "tensor": [[7.1, -0.53, 0.48], [-0.57, 6.15, 0.62], [0.59, 0.66, 6.44]]}, {"site": "Ti", "mean": 7.48, "tensor": [[7.49, 0, 0.37], [0, 7.22, 0], [0.29, 0, 7.74]]}, {"site": "O1", "mean": -3.22, "tensor": [[-4.75, 0, -1.99], [0, -1.79, 0], [-1.99, 0, -3.13]]}, {"site": "O2", "mean": -2.95, "tensor": [[-2.36, -0.95, 0.72], [-1.0, -3.47, 1.49], [0.77, 1.47, -3.03]]}, {"site": "O3", "mean": -3.26, "tensor": [[-2.68, 1.09, 0.7], [1.15, -3.77, -1.56], [0.83, -1.71, -3.32]]}, {"site": "O4", "mean": -3.31, "tensor": [[-4.66, -0.06, -2.01], [-0.12, -1.89, -0.02], [-2.06, 0.03, -3.38]]}, {"site": "O5", "mean": -2.97, "tensor": [[-2.57, 1.3, 0.92], [1.17, -3.53, -1.54], [0.71, -1.41, -2.81]]}]}, "structure": {"cell": {"a": 9.383, "b": 5.472, "c": 6.668, "beta": 90.81}, "sites": [["Sr", "2a", 0, 0, 0], ["Sr", "4c", 0.1675, 0.4999, 0.6682], ["Cr", "4c", 0.1659, 0.4982, 0.1635], ["Ti", "2b", 0, 0.0029, 0.5], ["O", "2a", 0, 0.5048, 0], ["O", "4c", 0.0819, 0.2468, 0.3309], ["O", "4c", 0.0834, 0.7431, 0.3303], ["O", "4c", 0.1717, 0.9982, 0.6692], ["O", "4c", 0.248, 0.2582, 0.0018]], "relaxed_in": "r²SCAN+U (U = 1 eV on Cr and 1.4 eV on Ti)", "starting_structure": "a calculated one from the Alexandria database"}, "ground_state": {"method": "r²SCAN+U", "program": "dft", "energy_above_hull_meV_per_atom": 17, "magnetic_order": "antiferromagnetic"}, "notes_on_the_results": {"notes": ["Those differ slightly, which adds to the error of any difference between the runs, and can by itself fail a check.", "The field's first k-mesh was too coarse, so HSE06's response is from a finer one.", "Where the gap without exact exchange is narrow or closed, as it is here, HSE06's electronic permittivity can be far off.", "The remaining notes are on the crystal's structure and ground state.", "The crystal's relaxation began in space group P-3m1 with 15 atoms in the primitive cell, and didn't keep that symmetry.", "In our tests on oxides of tetravalent or pentavalent Cr, so narrow a gap in r²SCAN with a U was typically a quarter of HSE06's. So it may be several times too narrow, though the only one that we could set against measurement was too wide."]}, "run_times": {"this_property": ["HSE06 single point (30 atoms, 24 k-points, spin-polarised): 21 min on 16 vCPUs (Intel Xeon).", "HSE06 DFPT permittivity and Born charges with their ground state (30 atoms, 24 k-points, spin-polarised): 1.8 h on 32 vCPUs (Intel Xeon).", "PBEsol+U single point, 2 runs (30 atoms, 36 k-points, spin-polarised): 45 to 50 s each on 4 vCPUs (AMD EPYC).", "PBEsol+U single point (30 atoms, 135 k-points, spin-polarised): 62 s on 16 vCPUs (Intel Xeon).", "PBEsol+U search for the lowest filling of the orbitals (30 atoms, 12 k-points, spin-polarised, light settings): 3.2 min on 4 vCPUs (AMD EPYC).", "PBEsol+U single point with band energies, 3 runs (30 atoms, 135 k-points, spin-polarised): from 56 s (bands at 15 k-points) to 2.5 min (bands at 53 k-points) on 16 vCPUs (Intel Xeon), summing to 5.5 min.", "HSE06 DFPT permittivity and Born charges with their ground state (30 atoms, 108 k-points, further k-points of its own for the field's response, spin-polarised): 1.9 h on 32 vCPUs (Intel Xeon).", "Together these used 124 vCPU-hours."]}}